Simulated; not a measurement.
{"formula": "Sc5Ir4Au", "space_group": "P4/mmm", "property": "Mössbauer parameters", "of": {"nucleus": "193Ir"}, "method": {"name": "r²SCAN", "program": "dft", "known_error": "These runs use's own PAW data, which differ from the ground state's."}, "notes": ["Spin–orbit coupling is left out, which can move the gradients at and beside Ir and Au. In our tests it moved some heavy elements' by next to nothing, and Bi's in Bi₂Se₃ by over half."], "values": {"sites": {"Ir1": {"isomer_shift_mm_per_s": 1.2, "quadrupole_splitting_mm_per_s": 0.91, "Vzz_1e21_V_per_m2": 5.89, "asymmetry": 0, "Vzz_axis": "along c"}, "Ir2": {"isomer_shift_mm_per_s": 1.27, "quadrupole_splitting_mm_per_s": 0.73, "Vzz_1e21_V_per_m2": 4.72, "asymmetry": 0, "Vzz_axis": "along c"}}, "mean_isomer_shift_mm_per_s": 1.23}, "structure": {"cell": {"a": 3.177, "c": 16.975}, "sites": [["Sc", "1a", 0, 0, 0], ["Sc", "2g", 0, 0, 0.1931], ["Sc", "2g", 0, 0, 0.3878], ["Ir", "2h", 0.5, 0.5, 0.0968], ["Ir", "2h", 0.5, 0.5, 0.2921], ["Au", "1d", 0.5, 0.5, 0.5]], "relaxed_in": "r²SCAN", "starting_structure": "a calculated one from the Alexandria database"}, "ground_state": {"method": "r²SCAN", "program": "dft", "energy_above_hull_meV_per_atom": 0, "magnetic_order": "none"}, "notes_on_the_results": {"notes": ["The parameters are for atoms at rest. Velocities are for the γ ray of 73 keV. The splitting has the sign of eQVzz, for the ground level's tabulated quadrupole moment Q of +751 mb (Stone, IAEA, INDC(NDS)-0833, 2021). A site's number counts its element's sites in the structure's order.", "By Löwdin's projections in the DFT code, Ir1's d orbitals hold 8.12 electrons, and dxy + dx²−y² − (dxz + dyz)/2 − dz² is −0.04, with z along the axis of Vzz; Ir2's d orbitals hold 8.12 electrons, and dxy + dx²−y² − (dxz + dyz)/2 − dz² is −0.08, with z along the axis of Vzz. These counts move charge from anions to cations, so they compare only between sites with like neighbours, and to about 0.03 electron. A positive imbalance makes Vzz more positive, but uneven p orbitals, which aren't counted, often outweigh it.", "The isomer shift is against Ir metal, from the density at the nucleus by a straight line that is fitted to the measured shifts of 7 sites. So few sites make the known error itself unsure, and five of them are complex ions, which we calculated in salts of our own choice."]}, "run_times": {"this_property": ["r²SCAN single point with electric field gradients (10 atoms, 2,352 k-points): 68 s on 4 vCPUs (Intel Xeon).", "r²SCAN single point with electric field gradients on a coarser k-mesh as a check (10 atoms, 1,176 k-points): 38 s on 4 vCPUs (Intel Xeon).", "r²SCAN single point (10 atoms, 484 k-points): 16 s on 4 vCPUs (AMD EPYC).", "Together these used 8.1 vCPU-minutes."]}}